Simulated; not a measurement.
{"formula": "LiVO2(TeO3)", "space_group": "P2_12_12_1", "property": "point defect", "of": {"defect": "Te on Li's site"}, "method": {"name": "r²SCAN supercell at one k-point, searched from several starting structures in PBEsol, corrected for its size, and set against HSE06's band edges", "program": "VASP 6.6.1, with our DFT code for the band edges and the permittivity, and pydefect 0.10.1 for the correction"}, "notes": ["Charges from +5 to −1 were calculated, in a supercell of 64 atoms whose images lie 9.8 Å apart. There, at one mean-value k-point, away from Γ, VASP relaxed 25 defect structures with PBEsol, and then, with r²SCAN, the best at each charge that the defect held. A relaxation stops, often at its first step in the second functional, once it is predicted to gain under 4 meV more in the first or 8 meV in the second, and that gain is counted. One that runs out of steps may have up to 50 meV left. The size correction (after Kumagai and Oba) uses a static permittivity of 11 to 21 by axis.", "The remaining notes are on the crystal's structure and ground state.", "In a chromate or an alkali metal's vanadate, the gap in r²SCAN can be too wide, as four were by 15 to 23% in our tests."], "caution": "Some of these results are doubtful; see the notes after them.", "values": {"host_band_gap_eV": 4.02, "stable_charges": null, "transition_levels": [{"charges": "+5/+3", "above_valence_band_eV": 1.07, "below_conduction_band_eV": 2.95}, {"charges": "+3/+2", "above_valence_band_eV": 2.15, "below_conduction_band_eV": 1.87}, {"charges": "+2/+1", "above_valence_band_eV": null, "below_conduction_band_eV": null}, {"charges": "+1/0", "above_valence_band_eV": null, "below_conduction_band_eV": null}, {"charges": "0/-1", "above_valence_band_eV": 4.01, "below_conduction_band_eV": 0.01}], "formation_energy_with_fermi_level_at_valence_band_top_eV": {"+5": -7.79, "+4": -6.27, "+3": -5.65, "+2": -3.5, "+1": null, "0": 1.99, "-1": 6.0}, "formation_energy_with_fermi_level_in_mid_gap_eV": 0.38, "growth_for_these_energies": {"favours_the_defect": "most", "chemical_potentials_from_elements_at_0_K_eV": {"Te": 0.0, "Li": -3.12}, "in_equilibrium_with": ["elemental Te", "solid TeO₂ from the Materials Project", "solid VO(TeO₃) from the Materials Project"]}, "opposite_growth": {"chemical_potentials_from_elements_at_0_K_eV": {"Te": -1.05, "Li": -3.34}, "in_equilibrium_with": ["O₂ gas at 1000 K and 1 bar", "solid LiVO₃ from the Materials Project", "solid Li₃VO₄ from the Materials Project"], "adds_to_formation_energy_eV": 0.82}, "unpaired_electrons": {"+5": 0, "+3": 0, "+2": 1, "+1": 0, "0": 1, "-1": 0}, "capture_of_a_carrier": {"charge_before": 2, "captures": "hole", "zero_phonon_line_eV": 2.15, "relaxation_energy_eV": 0.85, "mean_phonon_energy_meV": 79, "huang_rhys_factor": 10.7, "classical_barrier_to_nonradiative_capture_eV": 0.5, "emission_peak_if_radiative_eV": 1.3, "emission_width_at_300_K_eV": 0.64}}, "structure": {"cell": {"a": 5.132, "b": 8.331, "c": 9.577}, "sites": [["Li", "4a", 0.037, 0.1195, 0.0262], ["V", "4a", 0.0419, 0.4767, 0.1482], ["Te", "4a", 0.037, 0.1845, 0.6466], ["O", "4a", 0.1589, 0.508, 0.3094], ["O", "4a", 0.1647, 0.0238, 0.5312], ["O", "4a", 0.1843, 0.6758, 0.0811], ["O", "4a", 0.2156, 0.1006, 0.8077], ["O", "4a", 0.2124, 0.3244, 0.0897]], "relaxed_in": "r²SCAN", "starting_structure": "a calculated one from the Materials Project"}, "ground_state": {"method": "r²SCAN", "program": "our DFT code", "energy_above_hull_meV_per_atom": 0, "magnetic_order": "none"}, "notes_on_the_results": {"notes": ["Aligned by the mean electrostatic potential, HSE06's valence-band top lies 0.52 eV below r²SCAN's, and its conduction-band bottom 0.55 eV above r²SCAN's, whose gap is 2.95 eV with the supercell's settings. These values leave out spin–orbit coupling, which hardly changes the ground state's gap. Unless it is said below, a deep level stays put while those edges move, so its depth changes by that edge's shift.", "The level (+5/+3) takes more than one electron at once (negative U), and there the charge +4 lies 0.45 eV higher.", "At a charge of +3, it has 5 O at 1.92 to 2.34 Å, where Li had 5 O at 1.94 to 2.29 Å (of which 1 O is now 2.50 Å away), and lies 0.3 Å off the site, and one O atom has moved 1.0 Å towards the defect's site. At a charge of +2, with one unpaired electron and 83% of the atoms' spin on one V, it has 4 O at 1.90 to 2.41 Å, where Li had 5 O at 1.94 to 2.29 Å (of which 2 O are now 2.40 to 2.51 Å away), and lies 0.4 Å off the site, and one O atom has moved 1.0 Å towards the defect's site. At a charge of +5, it has 6 O at 1.89 to 1.99 Å, where Li had 5 O at 1.94 to 2.29 Å, and lies 0.4 Å off the site, and one O atom has moved 1.0 Å towards the defect's site. At a charge of 0, with one unpaired electron and 83% of the atoms' spin on one V, it has 4 O at 2.00 to 2.43 Å, where Li had 5 O at 1.94 to 2.29 Å (of which 1 O is now 2.85 Å away), and lies 0.5 Å off the site. At a charge of −1, it has 1 O at 2.00 Å, where Li had 5 O at 1.94 to 2.29 Å (of which 4 O are now 2.62 to 2.89 Å away), and lies 0.9 Å off the site, and 2 O atoms have moved 0.9 Å away from the defect's site.", "At a charge of +2 the defect can capture a hole from the valence-band top, which frees 2.15 eV. The atoms then move, by 2.4 amu^½ Å in mass-weighted distance, and give 0.85 eV to phonons, so the emission peaks at 1.30 eV. Of that relaxation, 0.35 eV is the correction for the cell's size, mostly for the ions' polarisation beyond it. The motion and its forces are only those within the cell. By the forces that set off that motion, the phonons' mean energy is 79 meV, and so the Huang–Rhys factor is 11. That makes the band 0.61 eV wide at half its height in the cold, and 0.64 eV at 300 K. The two states' parabolas cross 0.50 eV up, which is the classical barrier to capture without light. Any error in HSE06's gap passes into these energies. Stiff modes rule the phonons' mean energy, so the Huang–Rhys factor is a lower bound. The hole is taken from its band's edge, though by this method it first traps itself in this crystal, by 0.71 eV, which would lower the zero-phonon line by as much. In our tests in GaN, this method's emission peaks were 0.15 to 0.9 eV too low.", "At a charge of +5 the correction for the cell's size is 3.7 eV. It takes the charge as a point, and hasn't been tested here at so high a charge, so what rests on that state is less sure than usual.", "The closed shell at a charge of +1 came out unstable beside a stable open one, from whose structure it wasn't started. So a lower form or spin of it may have been missed, and its energy and levels aren't settled.", "These numbers aren't settled, and are only for information. The charges that came out stable are +5, +3, +2, 0 and −1. With the Fermi level at the valence-band top, the formation energy came out at −0.47 eV at a charge of +1. Counted from the valence-band top, the runs put the level (+2/0) at 2.75 eV.", "O₂ is taken as no richer than at 1000 K and 1 bar, and all else is at 0 K. With the Fermi level less than 1.88 eV above the valence-band top its energy is below zero, so it would form until it had pushed the Fermi level back.", "The size correction reaches 3.7 eV, so the energy at a charge of +5, +4 and +3 is less sure. The level (0/−1) lies inside r²SCAN's own conduction band, and would leave the gap if it moved with that edge to HSE06's. The level (0/−1) lies so near the conduction-band bottom that the charge −1 may not be stable. By this method, the last electron at a charge of −1 is bound hardly more deeply, if at all, than one that traps itself in the perfect crystal, which gains 1.10 eV with its self-interaction avoided. So it may belong or pass to the host, and that charge may not be stable. Its structure at a charge of +1 isn't described here, and may differ by bonds that are broken or made. Only the nearest neighbours are listed, so longer bonds may be left out. In such a compound of V, HSE06's gap may be too wide as well as too narrow, and the levels' depths err with it. The edges' error also passes into the formation energies of charged states, and of those with a shallow or localised carrier.", "The remaining notes are on the crystal's structure and ground state.", "Learned potentials relaxed some other structures of this formula and put them higher, and DFT didn't calculate them, so one may still be lower."], "on_the_method": {"known_error": "This sort of defect wasn't checked systematically, but donors' levels deeper than 0.1 eV were 0.4 eV from measured ones on average, and anion vacancies' 0.6 eV; formation energies were 0.5 eV off for Schottky and Frenkel pairs, nearly all in halides, and a like calculation of neutral oxygen vacancies was 0.8 eV off."}}, "run_times": {"this_property": ["Our DFT code, r²SCAN single point (32 atoms, 24 k-points): 14 s on 4 vCPUs (Intel Xeon).", "Our DFT code, HSE06 single point (32 atoms, 45 k-points): 3.2 min on 16 vCPUs (Intel Xeon).", "Our DFT code, r²SCAN single point with band energies (32 atoms, 54 k-points, bands at 4 k-points): 7 s on 16 vCPUs (AMD EPYC).", "Our DFT code, r²SCAN DFPT Γ-point phonons, permittivity and Born charges with their ground state (32 atoms, 24 k-points, further k-points of its own for the field's response): 2.3 min on 16 vCPUs (Intel Xeon).", "pydefect, finite-size charge corrections, 30 runs: 2 to 4 s each on 4 vCPUs, summing to 83 s.", "Its runs, timed or not, include those on the perfect crystal, and any on an element, but not those behind its hull of competing phases."]}}